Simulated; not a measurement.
{"material": "amorphous Hf₆₂Y₃₈ oxide", "family": "amorphous high-κ oxides", "design": {"base": "Hf", "second": "Y", "second_percent": 38, "third": null, "third_percent": 0, "fourth": null, "fourth_percent": 0, "nitrogen": 0}, "nominal_atomic_percent": {"Hf": 22.06, "O": 64.41, "Y": 13.52}, "method": "One cell of this glass, which learned potentials quenched from the melt and DFT then relaxed. One cell's values scatter about the glass's. Springs kept the hot anions from pairing. So fast a quench leaves more disorder than a real glass has, and the composition may really crystallise or unmix. VASP then calculated the cells in r²SCAN+rVV10 at one k-point, without spin. A cell counts as relaxed if no force is over 0.15 eV/Å. A learned potential proposes how the ions follow a strain or a field, and directions in which it slides are pinned. That can leave one cell's modulus a fifth too high. The moduli are Voigt's averages, an upper bound. Neighbours are counted within 1.32 times the cation's usual distance to its three nearest anions, and their means are over the cations. The mean bond length averages each kind of bond's median. The formation energy is from the elements' crystals and molecules, whose runs had their own cutoff and k-meshes, with no correction. The electrons' responses are plain r²SCAN's. The spectrum is of independent electrons on a finer mesh, with the empty bands raised by HSE06's shift. Tauc's line is fitted where α is 30,000 to 200,000 per cm, and no gap is given where it ends well below the cells' lowest transitions. The index is at 633 nm, from ε∞ in a finite field, with that spectrum's dispersion.", "check_against_measurements": {"summary": "Against measurements on dense films and bulk glasses of oxides and oxynitrides, this method's mean error, and its root-mean-square error in a change, were: density 1% low and 5% (45 cases); Young's modulus 18% low and 21% (29 cases); index 1% high and 3% (34 cases); dielectric constant κ 3% low and 37% (76 cases); Tauc gap 13% low and 23% (31 cases, and 1 with no value). Over amorphous materials of all sorts, they were 1% high and 2% for 50 bond lengths, and 1% high and 13% for 53 coordination numbers. No formation energy or thermal conductivity was compared.", "properties": {"density": {"bar": "met", "least_change_taken_as_resolved": "12%"}, "Young's modulus": {"bar": "missed, with an error in a change of 21% (23% among films), against a bar of 11% and 64% for predicting no change", "least_change_taken_as_resolved": "26%"}, "refractive index": {"bar": "missed, with an error in a change of 4.1% among films, against a bar of 3.5% and 19% for predicting no change", "least_change_taken_as_resolved": "7%"}, "dielectric constant κ": {"bar": "missed, with an error in a change of 37% (45% among films), against a bar of 15% and 90% for predicting no change", "least_change_taken_as_resolved": "57%"}, "Tauc gap": {"bar": "missed, with an error in a change of 23%, against a bar of 9% and 39% for predicting no change", "least_change_taken_as_resolved": "26%"}, "mean bond length": {"bar": "missed, with an error in a change of 2.7% among films, against a bar of 2% and 22% for predicting no change", "least_change_taken_as_resolved": "4%"}, "mean coordination number": {"bar": "missed, with an error in a change of 13% (15% among films), against a bar of 10% and 69% for predicting no change", "least_change_taken_as_resolved": "17%"}}}, "atoms_in_the_cell": {"Hf": 23, "O": 67, "Y": 14}, "density_g_per_cm3": 7.625, "youngs_modulus_gpa": 100.361, "mean_coordination": 6.27, "mean_bond_length_angstrom": 2.174, "formation_energy_ev_per_atom": -3.76, "bulk_modulus_gpa": 98.072, "shear_modulus_gpa": 37.746, "failures": [], "structure_from_the_learned_potential": {"cubic_cell_side_angstrom": 11.223, "positions_angstrom": {"Hf": [[11.119, 2.416, 1.268], [5.336, 7.049, 8.037], [9.259, 3.643, 4.389], [1.099, 0.184, 7.894], [8.466, 8.441, 1.633], [7.301, 9.064, 9.451], [6.476, 1.491, 8.768], [2.907, 3.444, 2.796], [2.819, 4.97, 8.06], [2.496, 1.883, 10.406], [8.979, 1.43, 6.614], [8.998, 6.819, 5.012], [1.062, 6.099, 5.123], [4.248, 7.435, 0.065], [3.157, 6.932, 2.993], [5.866, 1.483, 3.979], [6.822, 9.872, 6.174], [3.54, 1.675, 6.959], [0.462, 1.011, 4.581], [5.717, 9.357, 3.16], [5.912, 0.426, 0.762], [8.285, 3.017, 10.602], [10.571, 5.737, 2.174]], "O": [[4.932, 6.17, 3.444], [5.583, 6.09, 0.582], [9.408, 1.841, 0.454], [9.315, 6.443, 6.967], [3.68, 6.443, 6.934], [3.951, 0.332, 0.105], [0.806, 9.707, 6.953], [7.881, 2.089, 4.556], [7.269, 6.986, 8.972], [9.653, 7.394, 3.097], [3.857, 3.649, 6.814], [10.639, 1.237, 7.721], [8.945, 3.458, 6.636], [3.235, 3.765, 9.748], [1.871, 2.135, 8.365], [1.825, 0.992, 6.081], [1.103, 5.29, 9.07], [9.344, 4.458, 9.506], [7.878, 5.216, 4.342], [2.14, 1.805, 3.426], [1.258, 4.825, 6.644], [10.532, 5.303, 4.439], [6.466, 3.629, 8.911], [8.271, 9.688, 7.821], [0.029, 6.358, 0.367], [3.199, 10.755, 7.537], [6.213, 5.894, 6.692], [8.746, 6.4, 1.092], [1.676, 11.055, 9.795], [2.412, 7.757, 4.733], [9.682, 3.858, 2.396], [10.793, 2.659, 5.214], [0.646, 2.994, 10.551], [4.251, 6.094, 9.487], [7.081, 0.626, 6.918], [2.94, 6.241, 1.117], [8.435, 1.842, 8.84], [1.558, 10.457, 4.031], [1.352, 9.335, 1.513], [6.949, 10.764, 4.251], [2.877, 8.49, 10.157], [9.858, 0.125, 5.204], [6.999, 10.077, 1.515], [4.795, 0.044, 2.694], [9.708, 9.823, 2.288], [8.635, 8.665, 10.853], [8.109, 8.535, 5.484], [0.978, 6.719, 2.984], [5.645, 9.031, 7.71], [1.003, 4.097, 1.912], [2.661, 5.07, 4.1], [1.467, 1.214, 0.854], [6.4, 10.917, 9.873], [6.387, 1.996, 10.803], [4.174, 8.528, 2.007], [10.709, 1.209, 2.817], [4.815, 3.227, 3.739], [10.748, 8.161, 9.239], [5.485, 8.597, 10.266], [6.855, 1.498, 2.174], [6.969, 7.823, 2.809], [5.062, 9.195, 5.052], [4.692, 0.948, 5.525], [4.42, 1.383, 8.785], [10.969, 7.692, 5.355], [3.525, 3.175, 0.912], [7.247, 4.136, 0.607]], "Y": [[4.089, 10.259, 9.432], [9.566, 6.606, 10.195], [11.163, 3.535, 8.222], [10.151, 8.618, 7.231], [6.879, 5.591, 2.21], [4.74, 5.047, 5.284], [0.928, 9.065, 10.656], [0.208, 8.836, 3.329], [5.241, 4.18, 10.735], [2.595, 11.061, 2.056], [2.849, 9.707, 5.672], [7.864, 4.97, 7.771], [8.681, 0.38, 2.974], [1.691, 4.936, 11.11]]}}, "structure_relaxed_by_dft": {"cubic_cell_side_angstrom": 11.183, "positions_angstrom": {"Hf": [[11.079, 2.406, 1.261], [5.318, 7.054, 8.024], [9.22, 3.617, 4.376], [1.1, 0.162, 7.883], [8.444, 8.408, 1.629], [7.294, 9.061, 9.413], [6.443, 1.496, 8.724], [2.903, 3.44, 2.79], [2.814, 4.976, 8.027], [2.501, 1.866, 10.377], [8.967, 1.421, 6.593], [8.953, 6.791, 4.99], [1.062, 6.069, 5.107], [4.241, 7.417, 0.073], [3.136, 6.917, 2.977], [5.857, 1.465, 3.973], [6.796, 9.867, 6.146], [3.516, 1.679, 6.94], [0.449, 0.979, 4.585], [5.711, 9.318, 3.148], [5.891, 0.421, 0.75], [8.269, 2.977, 10.582], [10.537, 5.713, 2.156]], "O": [[4.914, 6.154, 3.419], [5.576, 6.067, 0.579], [9.352, 1.771, 0.497], [9.288, 6.423, 6.943], [3.665, 6.456, 6.905], [3.933, 0.329, 0.107], [0.818, 9.678, 6.876], [7.854, 2.065, 4.52], [7.26, 6.986, 8.938], [9.621, 7.357, 3.087], [3.851, 3.65, 6.786], [10.604, 1.215, 7.727], [8.864, 3.447, 6.608], [3.205, 3.764, 9.701], [1.866, 2.107, 8.343], [1.816, 1.0, 6.065], [1.087, 5.301, 9.034], [9.313, 4.429, 9.493], [7.829, 5.175, 4.349], [2.102, 1.823, 3.422], [1.254, 4.784, 6.621], [10.499, 5.258, 4.415], [6.425, 3.608, 8.857], [8.243, 9.729, 7.788], [0.049, 6.392, 0.357], [3.177, 10.73, 7.522], [6.197, 5.897, 6.677], [8.727, 6.374, 1.073], [1.688, 10.988, 9.78], [2.389, 7.744, 4.709], [9.624, 3.848, 2.365], [10.699, 2.598, 5.277], [0.622, 2.987, 10.513], [4.243, 6.071, 9.456], [7.026, 0.664, 6.866], [2.946, 6.198, 1.114], [8.406, 1.83, 8.816], [1.559, 10.429, 4.012], [1.376, 9.263, 1.522], [6.933, 10.725, 4.218], [2.862, 8.433, 10.109], [9.829, 0.069, 5.21], [6.991, 10.034, 1.504], [4.787, 0.039, 2.684], [9.698, 9.784, 2.279], [8.622, 8.652, 10.812], [8.088, 8.511, 5.485], [0.979, 6.68, 2.978], [5.629, 9.038, 7.689], [0.983, 4.099, 1.902], [2.654, 5.055, 4.091], [1.451, 1.196, 0.853], [6.379, 10.886, 9.856], [6.366, 1.994, 10.758], [4.163, 8.507, 1.988], [10.665, 1.234, 2.834], [4.802, 3.217, 3.718], [10.684, 8.177, 9.169], [5.477, 8.556, 10.213], [6.819, 1.505, 2.153], [6.962, 7.781, 2.825], [5.055, 9.157, 5.034], [4.653, 0.921, 5.501], [4.39, 1.381, 8.777], [10.919, 7.649, 5.327], [3.498, 3.137, 0.894], [7.222, 4.114, 0.595]], "Y": [[4.068, 10.211, 9.403], [9.538, 6.593, 10.132], [11.126, 3.513, 8.208], [10.1, 8.634, 7.157], [6.867, 5.545, 2.203], [4.756, 5.04, 5.261], [0.906, 8.98, 10.633], [0.22, 8.796, 3.341], [5.219, 4.163, 10.688], [2.592, 11.009, 2.047], [2.862, 9.689, 5.65], [7.834, 4.962, 7.753], [8.651, 0.393, 2.897], [1.688, 4.923, 11.064]]}}, "run_times": ["melt and quench on the learned potential PET-MAD-S 1.6 (with VASP's single points, to correct its pressure), 6 runs (101 to 104 atoms): 4,313 to 11,421 s each on 4 vCPUs (AMD EPYC, Intel Xeon).", "r²SCAN+rVV10 relaxation in VASP, 6 runs (101 to 104 atoms): 445 to 922 s each on 16 vCPUs (AMD EPYC).", "r²SCAN response to a field in VASP, 4 runs (101 to 104 atoms): 2,056 to 3,438 s each on 16 vCPUs (AMD EPYC).", "r²SCAN+rVV10 force constants in VASP, 4 runs (101 to 104 atoms): 754 to 1,051 s each on 16 vCPUs (AMD EPYC).", "r²SCAN+rVV10 elastic constants in VASP, 6 runs (101 to 104 atoms): 792 to 2,114 s each on 16 vCPUs (AMD EPYC, Intel Xeon).", "HSE06 levels in VASP, 4 runs (101 to 104 atoms): 264 to 387 s each on 16 vCPUs (AMD EPYC).", "r²SCAN optical spectrum in VASP, 4 runs (101 to 104 atoms): 692 to 1,279 s each on 16 vCPUs (AMD EPYC)."]}